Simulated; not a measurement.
{"formula": "Ba2Ag4SnGe3", "space_group": "P-4m2", "property": "orbital make-up of the electronic states", "method": {"name": "r²SCAN, with Löwdin's projections of the states", "program": "our DFT code", "known_error": "In our tests on 61 crystals, our DFT code and VASP agreed within 0.05 eV on a centre and 1 point on a share nine times in ten, but another choice of orbitals often changes a share by 10 to 60% of itself, and typically moves a centre by 0.1 eV, or by 0.3 for an early metal's d and 0.7 for a metal's p."}, "notes": ["Our DFT code projects the states on free atoms' orbitals, made orthogonal by Löwdin's method, and our own script averages over energy, so counts and shares are approximate.", "A shell's centre is the mean energy of the middle 80% of its filled states, over all its element's atoms, and its marks are the means around their 10% and 90% points. Its count includes its share of the bonds, so a formally empty shell has one too.", "Energies are from the Fermi level, and states are counted down to −12 eV, or −17 for Ba 5p, Sn 5s, Sn 5p, Ge 4s and Ge 4p. A shell may have gaps between its marks, so its centre is a mean and needn't be a level. Weight in a distant band can pull a mark far out, and the centre too.", "Densities of states are of both spins, and are converged to about 5%, except beside narrow peaks and in dips. Those at the Fermi level are averaged over about 0.1 eV, so beside a steep edge they take in its tail.", "The rest of the states lies in shells that aren't named, such as most elements' outer s, or in no orbital, as between the atoms. Most metals' empty p shells aren't projected on, so their neighbours' counts and shares take in part of that weight.", "The empty d shell of Ba is projected on for the shares, and not for the counts.", "The d shell of Ba is wide enough to take in part of the neighbours' states, so its weight at the Fermi level can be too high.", "These states are calculated without spin–orbit coupling, which would split Ba 5p and Sn 5p."], "structure": {"cell": {"a": 4.632, "c": 11.185}, "sites": [["Ba", "2g", 0, 0.5, 0.2405], ["Ag", "1a", 0, 0, 0], ["Ag", "1b", 0.5, 0.5, 0], ["Ag", "2g", 0, 0.5, 0.6402], ["Sn", "1c", 0.5, 0.5, 0.5], ["Ge", "1d", 0, 0, 0.5], ["Ge", "2g", 0, 0.5, 0.8773]], "relaxed_in": "r²SCAN", "starting_structure": "a calculated one from the Alexandria database"}, "values": {"filled_shells": {"Ba 5p": {"electrons_per_atom": 6.0, "centre_eV": -13.43, "lower_mark_eV": -13.6, "upper_mark_eV": -12.8}, "Ag 4d": {"electrons_per_atom": 9.8, "centre_eV": -4.99, "lower_mark_eV": -5.6, "upper_mark_eV": -4.0}, "Sn 5s": {"electrons_per_atom": 1.6, "centre_eV": -7.1, "lower_mark_eV": -9.5, "upper_mark_eV": -2.4}, "Sn 5p": {"electrons_per_atom": 3.0, "centre_eV": -2.55, "lower_mark_eV": -6.9, "upper_mark_eV": -0.5}, "Ge 4s": {"electrons_per_atom": 1.7, "centre_eV": -8.17, "lower_mark_eV": -9.4, "upper_mark_eV": -2.9}, "Ge 4p": {"electrons_per_atom": 3.4, "centre_eV": -2.22, "lower_mark_eV": -5.7, "upper_mark_eV": -0.4}}, "states_at_the_fermi_level_per_eV_per_atom": 0.44, "mean_states_per_eV_per_atom_in_ranges_from_the_fermi_level": {"−1.5 to 0 eV": 0.53, "−0.3 to 0 eV": 0.5, "0 to 0.3 eV": 0.44, "0 to 1.5 eV": 0.31}, "shares_at_the_fermi_level_percent": {"Ge 4p": 47, "Ba 5d": 20, "Sn 5p": 11, "Ag 4d": 9, "Ge 4s": 3, "Sn 5s": 2, "the rest": 8}, "states_at_the_fermi_level_per_eV_per_atom_of_its_element": {"Ba 5d": 0.45, "Ag 4d": 0.096, "Sn 5s": 0.072, "Sn 5p": 0.48, "Ge 4s": 0.047, "Ge 4p": 0.68}}, "ground_state": {"method": "r²SCAN", "program": "our DFT code", "energy_above_hull_meV_per_atom": 80, "magnetic_order": "none"}, "notes_on_the_results": {"notes": ["Within 1.5 eV of the Fermi level the density of states, per eV and atom and averaged over about 0.1 eV, is highest (0.65) at −0.75 eV. It stays above half of that from −2.63 to +0.68 eV, which reaches beyond those 1.5 eV. Within 1.5 eV of the Fermi level it is lowest (0.14) at the upper end of that range."]}, "run_times": {"this_property": ["Our DFT code, r²SCAN single point with density of states, 2 runs (10 atoms, 256 k-points, 1,176-point k-mesh for the density of states): 38 to 41 s each on 16 vCPUs (AMD EPYC).", "Of these, the runs added for the analysis of the shells (methods run: r²SCAN) used 11 vCPU-minutes.", "Of these, the runs added for the analysis of the Fermi level (methods run: r²SCAN) used 10 vCPU-minutes.", "A calculation may also rest on runs that weren't added for it."]}}